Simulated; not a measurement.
{"formula": "La2Zn3In", "space_group": "Fmmm", "property": "magnetic moments under pressure", "method": {"name": "r²SCAN, from cells of slightly less and more volume with the shape and atoms relaxed, at 0 K", "program": "dft", "known_error": "In our tests of r²SCAN on three strongly magnetic metals, the net moment's fall with pressure was within 12% of the measured one in two of them, but three times too small in YFe₂, and in 29 crystals whose d ln m/d ln V was 1 or more, another meta-GGA found no magnetic order in half, and typically differed by a factor of two in the rest."}, "caution": "Some of these results are doubtful; see the notes after them.", "values": {"log_moment_slope_with_log_volume": null, "hydrostatic_bulk_modulus_GPa": 55.2}, "structure": {"cell": {"a": 7.827, "b": 9.349, "c": 16.172}, "sites": [["La", "8f", 0.25, 0.25, 0.25], ["La", "8g", 0.2386, 0, 0], ["Zn", "8i", 0, 0, 0.1634], ["Zn", "16m", 0, 0.2462, 0.0807], ["In", "8i", 0, 0, 0.3355]], "relaxed_in": "r²SCAN", "starting_structure": "a calculated one from the Alexandria database"}, "ground_state": {"method": "r²SCAN", "program": "dft", "energy_above_hull_meV_per_atom": 42, "magnetic_order": "ferromagnetic", "kind_of_order_is_decided_in_this_method": false}, "notes_on_the_results": {"notes": ["With 2% less and more volume (steps of 0.02 in ln V), and the shape and atoms relaxed, in the same magnetic order, the pressure changes by +1.14 and −1.07 GPa, which is a bulk modulus of 55.2 GPa. Each 1% of volume changes a by 0.63%, b by 0.19% and c by 0.18%.", "The integral of the spin density's size, which is 0.11 μB per atom, changes by +0.16% when squeezed and by −3.15% when stretched. Those make no single slope, as where the spin state changes. The squeezed side alone gives a d ln m/d ln V of −0.08 and the stretched side −1.58, and neither counts as a result.", "Its elastic constants didn't settle whether the structure is mechanically stable, and these results are for it with its symmetry kept.", "The remaining notes are on the crystal's structure and ground state.", "The magnetic order is undecided, since the lowest states are too close to rank with confidence. DFT often gives a metal weak moments that the real one lacks, so this one's may not be real."]}, "run_times": {"this_property": ["r²SCAN relaxation in a fixed cell, 6 runs (12 atoms, 297 k-points, spin-polarised): from 45 s (1 step) to 89 s (3 steps) on 16 vCPUs (Intel Xeon), summing to 6.1 min."]}}